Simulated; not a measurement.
{"material": "amorphous Si₀.₅Y₀.₅O₁.₂₇N₀.₃₂ on GaN", "family": "amorphous insulators on GaN and silicon carbide", "design": {"channel": "GaN", "host": "Y", "guest": "Si", "share": 0.5, "nitrogen": 0.2}, "what": "one periodic stack of amorphous Si₀.₅Y₀.₅O₁.₂₇N₀.₃₂ and GaN(0001), with two interfaces", "formula": "Ga120Y22H18N136O62Si22", "method": "Quenched from the melt with the learned potential PET-MAD, and partly relaxed in r²SCAN with the channel's inner planes held. The barriers use this stack's line-up, HSE06 edges for the channel, and dielectric-dependent PBE0 edges for the vibrating glass. The channel is two mirrored halves, whose backs are capped with hydrogen and face each other across a gap.", "check_against_measurements": {"summary": "Barriers for holes were compared with 18 photoemission values from three groups, mostly of simple oxides on GaN. A change of insulator within one group's values was 0.63 eV off, against 1.03 eV for predicting no change, but among the metal oxides alone it was hardly better than predicting no change. Barriers for electrons failed the same check (1.6 eV off, no better than no change), and oxynitrides, the interface's own dipole and the other properties are unchecked.", "properties": {"barrier for holes": {"bar": "missed, with an error in a change of 0.63 eV, where 0.5 was allowed and predicting no change gives 1.03", "least_change_taken_as_resolved": "0.65 eV"}}, "failed": {"barrier for electrons": "an error in a change of 1.63 eV, against a bar of 0.50 and 1.60 for predicting no change"}}, "known_limit": "Against 12 measured cases on GaN and SiC, ten of this method's conduction edges were within about 0.8 eV, as often high as low. MgO's was about 3 eV too low, and that of an oxide of Al and Ti 1.5 eV too high. So a change in the barrier for electrons between insulators was no better than predicting none.", "caveats": ["By our own rule, a cell is partly crystallised if its cations' strongest Bragg peak is over half a perfect crystal's. Glassy ones have 0.15 to 0.4 of it, and some lie between.", "The hybrid's gaps of these glasses can miss those of real films by about 2 eV either way. Silica's is 9.9 eV against a measured 8.9 (Afanas'ev and Stesmans, 2000), and MgO's barriers on GaN are 2.3 eV for holes and 0.1 for electrons, against a measured 1.2 and 2.8 (Supardan and colleagues, 2019)."], "against_photoemission": "This very pair wasn't compared. In the check's SiO₂ on GaN, the barrier for holes is within 0.1 eV of the median of 2 series of measurements (whose values span 1.2 eV). Nitrogen moves the valence edge, and this design may miss by another amount.", "quench_ps": 13.8, "partly_crystallised": false, "strongest_bragg_peak_of_the_cations": 0.18, "barriers_ev": {"electrons": 2.322, "holes": 0.263}, "r2scan_gap_at_one_k_point_ev": 1.333, "largest_force_left_ev_angstrom": 0.067, "structure_from_learned_potential": {"lattice_angstrom": [[9.567, 5.524, 0.0], [-9.567, 5.524, 0.0], [0.0, 0.0, 46.331]], "sites_fractional": [["Ga", 0.9966, 0.4952, 0.6126], ["Ga", 0.1624, 0.83, 0.6082], ["Ga", 0.9989, 0.0001, 0.5984], ["Ga", 0.1652, 0.3366, 0.6108], ["Ga", 0.3348, 0.6739, 0.6073], ["Ga", 0.3365, 0.165, 0.6077], ["Ga", 0.4937, 0.4993, 0.6032], ["Ga", 0.6642, 0.8349, 0.6002], ["Ga", 0.4966, 0.0018, 0.6006], ["Ga", 0.6659, 0.3332, 0.605], ["Ga", 0.8231, 0.6666, 0.6055], ["Ga", 0.8256, 0.1628, 0.6068], ["N", 0.1606, 0.6632, 0.5938], ["N", 0.3241, 0.9977, 0.5912], ["N", 0.1691, 0.1698, 0.595], ["N", 0.3261, 0.5, 0.5927], ["N", 0.4971, 0.8352, 0.5897], ["N", 0.4972, 0.3325, 0.5919], ["N", 0.6611, 0.6641, 0.5895], ["N", 0.8341, 0.0023, 0.5901], ["N", 0.6671, 0.1699, 0.5901], ["N", 0.8334, 0.5028, 0.5941], ["N", 0.9937, 0.8299, 0.5922], ["N", 0.9973, 0.3299, 0.5945], ["Ga", 0.1651, 0.6652, 0.5513], ["Ga", 0.3307, 0.9994, 0.5494], ["Ga", 0.1697, 0.1703, 0.5499], ["Ga", 0.3313, 0.5003, 0.5502], ["Ga", 0.4979, 0.8323, 0.5483], ["Ga", 0.5001, 0.333, 0.5496], ["Ga", 0.6664, 0.6655, 0.5482], ["Ga", 0.8327, 0.0014, 0.548], ["Ga", 0.6679, 0.1679, 0.5487], ["Ga", 0.8348, 0.5002, 0.5508], ["Ga", 0.9996, 0.8309, 0.5491], ["Ga", 0.0003, 0.334, 0.5516], ["N", 0.0, 0.5, 0.5357], ["N", 0.1667, 0.8333, 0.5357], ["N", 0.0, 0.0, 0.5357], ["N", 0.1667, 0.3333, 0.5357], ["N", 0.3333, 0.6667, 0.5357], ["N", 0.3333, 0.1667, 0.5357], ["N", 0.5, 0.5, 0.5357], ["N", 0.6667, 0.8333, 0.5357], ["N", 0.5, 0.0, 0.5357], ["N", 0.6667, 0.3333, 0.5357], ["N", 0.8333, 0.6667, 0.5357], ["N", 0.8333, 0.1667, 0.5357], ["Ga", 0.0, 0.5, 0.4935], ["Ga", 0.1667, 0.8333, 0.4935], ["Ga", 0.0, 0.0, 0.4935], ["Ga", 0.1667, 0.3333, 0.4935], ["Ga", 0.3333, 0.6667, 0.4935], ["Ga", 0.3333, 0.1667, 0.4935], ["Ga", 0.5, 0.5, 0.4935], ["Ga", 0.6667, 0.8333, 0.4935], ["Ga", 0.5, 0.0, 0.4935], ["Ga", 0.6667, 0.3333, 0.4935], ["Ga", 0.8333, 0.6667, 0.4935], ["Ga", 0.8333, 0.1667, 0.4935], ["N", 0.1667, 0.6667, 0.4797], ["N", 0.3333, 1.0, 0.4797], ["N", 0.1667, 0.1667, 0.4797], ["N", 0.3333, 0.5, 0.4797], ["N", 0.5, 0.8333, 0.4797], ["N", 0.5, 0.3333, 0.4797], ["N", 0.6667, 0.6667, 0.4797], ["N", 0.8333, 1.0, 0.4797], ["N", 0.6667, 0.1667, 0.4797], ["N", 0.8333, 0.5, 0.4797], ["N", 0.0, 0.8333, 0.4797], ["N", 1.0, 0.3333, 0.4797], ["Ga", 0.1667, 0.6667, 0.4374], ["Ga", 0.3333, 1.0, 0.4374], ["Ga", 0.1667, 0.1667, 0.4374], ["Ga", 0.3333, 0.5, 0.4374], ["Ga", 0.5, 0.8333, 0.4374], ["Ga", 0.5, 0.3333, 0.4374], ["Ga", 0.6667, 0.6667, 0.4374], ["Ga", 0.8333, 1.0, 0.4374], ["Ga", 0.6667, 0.1667, 0.4374], ["Ga", 0.8333, 0.5, 0.4374], ["Ga", 0.0, 0.8333, 0.4374], ["Ga", 1.0, 0.3333, 0.4374], ["N", 0.0, 0.5, 0.4236], ["N", 0.1667, 0.8333, 0.4236], ["N", 0.0, 0.0, 0.4236], ["N", 0.1667, 0.3333, 0.4236], ["N", 0.3333, 0.6667, 0.4236], ["N", 0.3333, 0.1667, 0.4236], ["N", 0.5, 0.5, 0.4236], ["N", 0.6667, 0.8333, 0.4236], ["N", 0.5, 0.0, 0.4236], ["N", 0.6667, 0.3333, 0.4236], ["N", 0.8333, 0.6667, 0.4236], ["N", 0.8333, 0.1667, 0.4236], ["Ga", 0.0, 0.5, 0.3814], ["Ga", 0.1667, 0.8333, 0.3814], ["Ga", 0.0, 0.0, 0.3814], ["Ga", 0.1667, 0.3333, 0.3814], ["Ga", 0.3333, 0.6667, 0.3814], ["Ga", 0.3333, 0.1667, 0.3814], ["Ga", 0.5, 0.5, 0.3814], ["Ga", 0.6667, 0.8333, 0.3814], ["Ga", 0.5, 0.0, 0.3814], ["Ga", 0.6667, 0.3333, 0.3814], ["Ga", 0.8333, 0.6667, 0.3814], ["Ga", 0.8333, 0.1667, 0.3814], ["N", 0.1667, 0.6667, 0.3675], ["N", 0.3333, 1.0, 0.3675], ["N", 0.1667, 0.1667, 0.3675], ["N", 0.3333, 0.5, 0.3675], ["N", 0.5, 0.8333, 0.3675], ["N", 0.5, 0.3333, 0.3675], ["N", 0.6667, 0.6667, 0.3675], ["N", 0.8333, 1.0, 0.3675], ["N", 0.6667, 0.1667, 0.3675], ["N", 0.8333, 0.5, 0.3675], ["N", 0.0, 0.8333, 0.3675], ["N", 1.0, 0.3333, 0.3675], ["H", 0.3333, 1.0, 0.3455], ["H", 0.1667, 0.1667, 0.3455], ["H", 0.3333, 0.5, 0.3455], ["H", 0.5, 0.8333, 0.3455], ["H", 0.6667, 0.6667, 0.3455], ["H", 0.6667, 0.1667, 0.3455], ["H", 0.8333, 0.5, 0.3455], ["H", 0.0, 0.8333, 0.3455], ["H", 1.0, 0.3333, 0.3455], ["Ga", 0.0038, 0.5089, 0.0002], ["Ga", 0.1717, 0.8422, 0.0], ["Ga", 0.0069, 0.0064, 0.999], ["Ga", 0.1718, 0.3406, 0.0035], ["Ga", 0.3387, 0.6643, 0.0008], ["Ga", 0.3419, 0.1709, 0.9973], ["Ga", 0.5125, 0.5009, 0.0014], ["Ga", 0.6708, 0.835, 0.0011], ["Ga", 0.4998, 0.9934, 0.9963], ["Ga", 0.6741, 0.33, 0.0017], ["Ga", 0.8424, 0.6811, 0.0015], ["Ga", 0.8392, 0.1685, 0.9984], ["N", 0.1736, 0.6717, 0.0136], ["N", 0.3423, 0.0075, 0.0127], ["N", 0.1751, 0.1717, 0.0124], ["N", 0.3431, 0.5001, 0.0145], ["N", 0.5025, 0.8328, 0.0143], ["N", 0.5062, 0.3309, 0.014], ["N", 0.6707, 0.67, 0.0148], ["N", 0.8392, 0.0035, 0.013], ["N", 0.6688, 0.1596, 0.0128], ["N", 0.8344, 0.5064, 0.0142], ["N", 0.007, 0.844, 0.0149], ["N", 0.0026, 0.3382, 0.0144], ["Ga", 0.1675, 0.6675, 0.0558], ["Ga", 0.3355, 0.0016, 0.0551], ["Ga", 0.1682, 0.1663, 0.0557], ["Ga", 0.3351, 0.5008, 0.0568], ["Ga", 0.5003, 0.8341, 0.056], ["Ga", 0.5002, 0.332, 0.0561], ["Ga", 0.6672, 0.6672, 0.0566], ["Ga", 0.8344, 0.0009, 0.0556], ["Ga", 0.6663, 0.1642, 0.0554], ["Ga", 0.8333, 0.5009, 0.0562], ["Ga", 0.0012, 0.835, 0.0565], ["Ga", 0.9991, 0.3337, 0.0563], ["N", 0.0, 0.5, 0.0699], ["N", 0.1667, 0.8333, 0.0699], ["N", 0.0, 0.0, 0.0699], ["N", 0.1667, 0.3333, 0.0699], ["N", 0.3333, 0.6667, 0.0699], ["N", 0.3333, 0.1667, 0.0699], ["N", 0.5, 0.5, 0.0699], ["N", 0.6667, 0.8333, 0.0699], ["N", 0.5, 0.0, 0.0699], ["N", 0.6667, 0.3333, 0.0699], ["N", 0.8333, 0.6667, 0.0699], ["N", 0.8333, 0.1667, 0.0699], ["Ga", 0.0, 0.5, 0.1121], ["Ga", 0.1667, 0.8333, 0.1121], ["Ga", 0.0, 0.0, 0.1121], ["Ga", 0.1667, 0.3333, 0.1121], ["Ga", 0.3333, 0.6667, 0.1121], ["Ga", 0.3333, 0.1667, 0.1121], ["Ga", 0.5, 0.5, 0.1121], ["Ga", 0.6667, 0.8333, 0.1121], ["Ga", 0.5, 0.0, 0.1121], ["Ga", 0.6667, 0.3333, 0.1121], ["Ga", 0.8333, 0.6667, 0.1121], ["Ga", 0.8333, 0.1667, 0.1121], ["N", 0.1667, 0.6667, 0.1259], ["N", 0.3333, 1.0, 0.1259], ["N", 0.1667, 0.1667, 0.1259], ["N", 0.3333, 0.5, 0.1259], ["N", 0.5, 0.8333, 0.1259], ["N", 0.5, 0.3333, 0.1259], ["N", 0.6667, 0.6667, 0.1259], ["N", 0.8333, 1.0, 0.1259], ["N", 0.6667, 0.1667, 0.1259], ["N", 0.8333, 0.5, 0.1259], ["N", 0.0, 0.8333, 0.1259], ["N", 1.0, 0.3333, 0.1259], ["Ga", 0.1667, 0.6667, 0.1682], ["Ga", 0.3333, 1.0, 0.1682], ["Ga", 0.1667, 0.1667, 0.1682], ["Ga", 0.3333, 0.5, 0.1682], ["Ga", 0.5, 0.8333, 0.1682], ["Ga", 0.5, 0.3333, 0.1682], ["Ga", 0.6667, 0.6667, 0.1682], ["Ga", 0.8333, 1.0, 0.1682], ["Ga", 0.6667, 0.1667, 0.1682], ["Ga", 0.8333, 0.5, 0.1682], ["Ga", 0.0, 0.8333, 0.1682], ["Ga", 1.0, 0.3333, 0.1682], ["N", 0.0, 0.5, 0.182], ["N", 0.1667, 0.8333, 0.182], ["N", 0.0, 0.0, 0.182], ["N", 0.1667, 0.3333, 0.182], ["N", 0.3333, 0.6667, 0.182], ["N", 0.3333, 0.1667, 0.182], ["N", 0.5, 0.5, 0.182], ["N", 0.6667, 0.8333, 0.182], ["N", 0.5, 0.0, 0.182], ["N", 0.6667, 0.3333, 0.182], ["N", 0.8333, 0.6667, 0.182], ["N", 0.8333, 0.1667, 0.182], ["Ga", 0.0, 0.5, 0.2242], ["Ga", 0.1667, 0.8333, 0.2242], ["Ga", 0.0, 0.0, 0.2242], ["Ga", 0.1667, 0.3333, 0.2242], ["Ga", 0.3333, 0.6667, 0.2242], ["Ga", 0.3333, 0.1667, 0.2242], ["Ga", 0.5, 0.5, 0.2242], ["Ga", 0.6667, 0.8333, 0.2242], ["Ga", 0.5, 0.0, 0.2242], ["Ga", 0.6667, 0.3333, 0.2242], ["Ga", 0.8333, 0.6667, 0.2242], ["Ga", 0.8333, 0.1667, 0.2242], ["N", 0.1667, 0.6667, 0.238], ["N", 0.3333, 1.0, 0.238], ["N", 0.1667, 0.1667, 0.238], ["N", 0.3333, 0.5, 0.238], ["N", 0.5, 0.8333, 0.238], ["N", 0.5, 0.3333, 0.238], ["N", 0.6667, 0.6667, 0.238], ["N", 0.8333, 1.0, 0.238], ["N", 0.6667, 0.1667, 0.238], ["N", 0.8333, 0.5, 0.238], ["N", 0.0, 0.8333, 0.238], ["N", 1.0, 0.3333, 0.238], ["H", 0.3333, 1.0, 0.2601], ["H", 0.1667, 0.1667, 0.2601], ["H", 0.3333, 0.5, 0.2601], ["H", 0.5, 0.8333, 0.2601], ["H", 0.6667, 0.6667, 0.2601], ["H", 0.6667, 0.1667, 0.2601], ["H", 0.8333, 0.5, 0.2601], ["H", 0.0, 0.8333, 0.2601], ["H", 1.0, 0.3333, 0.2601], ["N", 0.4717, 0.5026, 0.7843], ["Y", 0.2053, 0.6342, 0.8613], ["Si", 0.1056, 0.8217, 0.8838], ["Si", 0.4121, 0.1725, 0.8224], ["O", 0.0114, 0.0555, 0.9587], ["O", 0.3799, 0.7578, 0.7067], ["O", 0.5377, 0.2114, 0.8465], ["O", 0.8447, 0.9345, 0.7672], ["Y", 0.9857, 0.3578, 0.8194], ["Si", 0.9067, 0.4917, 0.8855], ["O", 0.6087, 0.4599, 0.6947], ["O", 0.245, 0.1585, 0.7028], ["O", 0.142, 0.8103, 0.8506], ["O", 0.7415, 0.0163, 0.703], ["O", 0.7683, 0.3593, 0.8098], ["Y", 0.2062, 0.7887, 0.803], ["N", 0.3581, 0.6486, 0.9596], ["O", 0.5053, 0.2671, 0.7946], ["Y", 0.5511, 0.9812, 0.8345], ["O", 0.9445, 0.3552, 0.7694], ["Si", 0.5076, 0.8094, 0.9484], ["N", 0.5473, 0.344, 0.9111], ["Si", 0.6217, 0.8926, 0.8894], ["O", 0.8458, 0.3708, 0.9137], ["O", 0.6561, 0.8303, 0.9611], ["O", 0.7866, 0.1073, 0.6444], ["Y", 0.3758, 0.3595, 0.6799], ["O", 0.5217, 0.3392, 0.7441], ["O", 0.2082, 0.537, 0.9125], ["O", 0.3538, 0.705, 0.6461], ["O", 0.7828, 0.4313, 0.7283], ["O", 0.766, 0.2086, 0.8492], ["O", 0.0963, 0.5782, 0.8193], ["Y", 0.9102, 0.1806, 0.6807], ["O", 0.1919, 0.8321, 0.7232], ["Y", 0.4754, 0.618, 0.8302], ["O", 0.1832, 0.3447, 0.6515], ["Y", 0.9578, 0.6517, 0.7411], ["Si", 0.6302, 0.6744, 0.6549], ["O", 0.358, 0.4196, 0.9243], ["Si", 0.4538, 0.3561, 0.9386], ["O", 0.145, 0.3257, 0.798], ["Y", 0.8212, 0.5165, 0.6722], ["O", 0.6581, 0.8185, 0.6392], ["O", 0.0642, 0.003, 0.7419], ["O", 0.1609, 0.8582, 0.9619], ["Si", 0.2447, 0.7224, 0.7279], ["N", 0.7219, 0.6206, 0.7488], ["Si", 0.5954, 0.6463, 0.7664], ["O", 0.6532, 0.3129, 0.6458], ["N", 0.0586, 0.0386, 0.804], ["O", 0.5167, 0.7834, 0.9141], ["Si", 0.2781, 0.4988, 0.9384], ["O", 0.111, 0.5693, 0.7172], ["O", 0.2765, 0.4935, 0.851], ["Si", 0.033, 0.2049, 0.9464], ["Si", 0.4448, 0.346, 0.7737], ["Si", 0.6271, 0.4786, 0.885], ["N", 0.4797, 0.9456, 0.9559], ["Si", 0.0979, 0.1208, 0.7169], ["O", 0.7114, 0.3169, 0.9616], ["Y", 0.7646, 0.5291, 0.9414], ["O", 0.993, 0.4326, 0.868], ["O", 0.5797, 0.0195, 0.8885], ["N", 0.595, 0.7151, 0.6876], ["O", 0.7712, 0.6594, 0.6461], ["O", 0.8449, 0.7219, 0.9625], ["Si", 0.4644, 0.6574, 0.7131], ["Si", 0.1889, 0.206, 0.803], ["Si", 0.5184, 0.1635, 0.6576], ["N", 0.7542, 0.4498, 0.8673], ["O", 0.9207, 0.7227, 0.7009], ["Y", 0.5665, 0.9224, 0.6721], ["O", 0.7825, 0.98, 0.8239], ["Y", 0.8635, 0.859, 0.9249], ["O", 0.5007, 0.5238, 0.6435], ["O", 0.5672, 0.8076, 0.8595], ["O", 0.4959, 0.0254, 0.6395], ["Y", 0.1686, 0.7041, 0.9377], ["O", 0.1695, 0.3567, 0.9612], ["N", 0.9824, 0.4751, 0.6535], ["O", 0.3813, 0.1823, 0.6484], ["O", 0.0605, 0.2413, 0.7234], ["O", 0.3734, 0.0133, 0.8148], ["N", 0.8852, 0.2094, 0.9564], ["Y", 0.1637, 0.4281, 0.7524], ["O", 0.6405, 0.7598, 0.7954], ["Y", 0.7772, 0.8421, 0.7175], ["N", 0.9822, 0.5133, 0.9599], ["Y", 0.1266, 0.9121, 0.6863], ["O", 0.1371, 0.8426, 0.6462], ["Si", 0.7078, 0.3163, 0.8425], ["O", 0.0121, 0.8029, 0.7775], ["N", 0.3282, 0.4931, 0.7103], ["Y", 0.2587, 0.3249, 0.8732], ["Y", 0.8788, 0.1952, 0.8879], ["O", 0.0328, 0.2032, 0.8562], ["N", 0.5573, 0.7349, 0.7426], ["O", 0.3733, 0.7692, 0.8263], ["O", 0.5168, 0.4878, 0.8636], ["Si", 0.8682, 0.3505, 0.9491], ["Si", 0.655, 0.4709, 0.7283], ["O", 0.6618, 0.0301, 0.784], ["Y", 0.7291, 0.2609, 0.7666], ["N", 0.0131, 0.6536, 0.8986], ["Si", 0.7328, 0.934, 0.7912], ["O", 0.5368, 0.1171, 0.6889], ["O", 0.9853, 0.0207, 0.6914], ["O", 0.2453, 0.6886, 0.762], ["O", 0.2778, 0.2343, 0.7717], ["N", 0.7956, 0.9637, 0.8934], ["O", 0.0231, 0.9077, 0.8886], ["O", 0.5524, 0.4771, 0.9624], ["N", 0.2948, 0.2207, 0.8323], ["O", 0.7243, 0.6246, 0.904], ["Si", 0.0015, 0.9445, 0.7743], ["O", 0.255, 0.8888, 0.9025], ["Y", 0.9521, 0.9872, 0.8491], ["Y", 0.451, 0.0671, 0.9205], ["Y", 0.1973, 0.5442, 0.6723], ["O", 0.0698, 0.2262, 0.9129], ["O", 0.3724, 0.2038, 0.9556]]}, "structure_after_r2scan": {"lattice_angstrom": [[9.567, 5.524, 0.0], [-9.567, 5.524, 0.0], [0.0, 0.0, 46.331]], "sites_fractional": [["Ga", 0.9952, 0.4977, 0.6119], ["Ga", 0.1616, 0.832, 0.6079], ["Ga", 0.998, 0.9989, 0.5992], ["Ga", 0.1641, 0.3367, 0.6101], ["Ga", 0.3324, 0.6729, 0.6073], ["Ga", 0.3353, 0.1636, 0.6075], ["Ga", 0.4919, 0.4978, 0.603], ["Ga", 0.6633, 0.8346, 0.6014], ["Ga", 0.4969, 0.0012, 0.6007], ["Ga", 0.6643, 0.3311, 0.6054], ["Ga", 0.8203, 0.6646, 0.606], ["Ga", 0.8284, 0.1649, 0.6067], ["N", 0.1608, 0.6657, 0.5935], ["N", 0.3254, 0.9981, 0.591], ["N", 0.1682, 0.1688, 0.5946], ["N", 0.3258, 0.5007, 0.5922], ["N", 0.4965, 0.8341, 0.59], ["N", 0.4966, 0.3315, 0.5919], ["N", 0.6598, 0.6643, 0.5897], ["N", 0.8329, 0.0007, 0.5904], ["N", 0.6674, 0.1694, 0.5902], ["N", 0.8298, 0.5015, 0.5937], ["N", 0.9908, 0.828, 0.5921], ["N", 0.9978, 0.3323, 0.5938], ["Ga", 0.1652, 0.6658, 0.5513], ["Ga", 0.331, 0.9995, 0.5494], ["Ga", 0.1694, 0.1699, 0.5501], ["Ga", 0.3312, 0.5005, 0.5502], ["Ga", 0.498, 0.8321, 0.5486], ["Ga", 0.5001, 0.3329, 0.5497], ["Ga", 0.6664, 0.6658, 0.5486], ["Ga", 0.8325, 0.0011, 0.5484], ["Ga", 0.668, 0.168, 0.5489], ["Ga", 0.8341, 0.5001, 0.5509], ["Ga", 0.9991, 0.8307, 0.5494], ["Ga", 0.0004, 0.3344, 0.5514], ["N", 0.0, 0.5, 0.5357], ["N", 0.1667, 0.8333, 0.5357], ["N", 0.0, 0.0, 0.5357], ["N", 0.1667, 0.3333, 0.5357], ["N", 0.3333, 0.6667, 0.5357], ["N", 0.3333, 0.1667, 0.5357], ["N", 0.5, 0.5, 0.5357], ["N", 0.6667, 0.8333, 0.5357], ["N", 0.5, 0.0, 0.5357], ["N", 0.6667, 0.3333, 0.5357], ["N", 0.8333, 0.6667, 0.5357], ["N", 0.8333, 0.1667, 0.5357], ["Ga", 0.0, 0.5, 0.4935], ["Ga", 0.1667, 0.8333, 0.4935], ["Ga", 0.0, 0.0, 0.4935], ["Ga", 0.1667, 0.3333, 0.4935], ["Ga", 0.3333, 0.6667, 0.4935], ["Ga", 0.3333, 0.1667, 0.4935], ["Ga", 0.5, 0.5, 0.4935], ["Ga", 0.6667, 0.8333, 0.4935], ["Ga", 0.5, 0.0, 0.4935], ["Ga", 0.6667, 0.3333, 0.4935], ["Ga", 0.8333, 0.6667, 0.4935], ["Ga", 0.8333, 0.1667, 0.4935], ["N", 0.1667, 0.6667, 0.4797], ["N", 0.3333, 1.0, 0.4797], ["N", 0.1667, 0.1667, 0.4797], ["N", 0.3333, 0.5, 0.4797], ["N", 0.5, 0.8333, 0.4797], ["N", 0.5, 0.3333, 0.4797], ["N", 0.6667, 0.6667, 0.4797], ["N", 0.8333, 1.0, 0.4797], ["N", 0.6667, 0.1667, 0.4797], ["N", 0.8333, 0.5, 0.4797], ["N", 0.0, 0.8333, 0.4797], ["N", 1.0, 0.3333, 0.4797], ["Ga", 0.1667, 0.6667, 0.4374], ["Ga", 0.3333, 1.0, 0.4374], ["Ga", 0.1667, 0.1667, 0.4374], ["Ga", 0.3333, 0.5, 0.4374], ["Ga", 0.5, 0.8333, 0.4374], ["Ga", 0.5, 0.3333, 0.4374], ["Ga", 0.6667, 0.6667, 0.4374], ["Ga", 0.8333, 1.0, 0.4374], ["Ga", 0.6667, 0.1667, 0.4374], ["Ga", 0.8333, 0.5, 0.4374], ["Ga", 0.0, 0.8333, 0.4374], ["Ga", 1.0, 0.3333, 0.4374], ["N", 0.0, 0.5, 0.4236], ["N", 0.1667, 0.8333, 0.4236], ["N", 0.0, 0.0, 0.4236], ["N", 0.1667, 0.3333, 0.4236], ["N", 0.3333, 0.6667, 0.4236], ["N", 0.3333, 0.1667, 0.4236], ["N", 0.5, 0.5, 0.4236], ["N", 0.6667, 0.8333, 0.4236], ["N", 0.5, 0.0, 0.4236], ["N", 0.6667, 0.3333, 0.4236], ["N", 0.8333, 0.6667, 0.4236], ["N", 0.8333, 0.1667, 0.4236], ["Ga", 0.0, 0.5, 0.3814], ["Ga", 0.1667, 0.8333, 0.3814], ["Ga", 0.0, 0.0, 0.3814], ["Ga", 0.1667, 0.3333, 0.3814], ["Ga", 0.3333, 0.6667, 0.3814], ["Ga", 0.3333, 0.1667, 0.3814], ["Ga", 0.5, 0.5, 0.3814], ["Ga", 0.6667, 0.8333, 0.3814], ["Ga", 0.5, 0.0, 0.3814], ["Ga", 0.6667, 0.3333, 0.3814], ["Ga", 0.8333, 0.6667, 0.3814], ["Ga", 0.8333, 0.1667, 0.3814], ["N", 0.1667, 0.6667, 0.3675], ["N", 0.3333, 1.0, 0.3675], ["N", 0.1667, 0.1667, 0.3675], ["N", 0.3333, 0.5, 0.3675], ["N", 0.5, 0.8333, 0.3675], ["N", 0.5, 0.3333, 0.3675], ["N", 0.6667, 0.6667, 0.3675], ["N", 0.8333, 1.0, 0.3675], ["N", 0.6667, 0.1667, 0.3675], ["N", 0.8333, 0.5, 0.3675], ["N", 0.0, 0.8333, 0.3675], ["N", 1.0, 0.3333, 0.3675], ["H", 0.3333, 1.0, 0.3455], ["H", 0.1667, 0.1667, 0.3455], ["H", 0.3333, 0.5, 0.3455], ["H", 0.5, 0.8333, 0.3455], ["H", 0.6667, 0.6667, 0.3455], ["H", 0.6667, 0.1667, 0.3455], ["H", 0.8333, 0.5, 0.3455], ["H", 0.0, 0.8333, 0.3455], ["H", 1.0, 0.3333, 0.3455], ["Ga", 0.0015, 0.5054, 0.0], ["Ga", 0.1714, 0.8398, 0.9996], ["Ga", 0.0055, 0.0036, 0.9991], ["Ga", 0.1703, 0.338, 0.0035], ["Ga", 0.3369, 0.6614, 0.0007], ["Ga", 0.34, 0.1688, 0.9979], ["Ga", 0.5114, 0.4982, 0.0011], ["Ga", 0.6689, 0.8322, 0.0008], ["Ga", 0.4982, 0.9905, 0.9955], ["Ga", 0.6723, 0.3275, 0.0018], ["Ga", 0.841, 0.6783, 0.0012], ["Ga", 0.8377, 0.1655, 0.9986], ["N", 0.1719, 0.6688, 0.0135], ["N", 0.3417, 0.0054, 0.0126], ["N", 0.1732, 0.1696, 0.0128], ["N", 0.3421, 0.4975, 0.0144], ["N", 0.501, 0.8305, 0.0141], ["N", 0.5053, 0.3291, 0.0142], ["N", 0.6695, 0.6677, 0.0147], ["N", 0.8374, 0.0005, 0.0131], ["N", 0.6678, 0.1572, 0.0129], ["N", 0.8332, 0.5044, 0.0142], ["N", 0.0064, 0.8416, 0.0146], ["N", 0.0015, 0.3354, 0.0145], ["Ga", 0.1673, 0.6672, 0.0557], ["Ga", 0.3356, 0.0013, 0.0549], ["Ga", 0.1679, 0.1661, 0.0557], ["Ga", 0.3351, 0.5005, 0.0566], ["Ga", 0.5001, 0.834, 0.0557], ["Ga", 0.5002, 0.332, 0.0561], ["Ga", 0.667, 0.667, 0.0564], ["Ga", 0.834, 0.0005, 0.0556], ["Ga", 0.666, 0.1636, 0.0553], ["Ga", 0.8332, 0.5009, 0.0561], ["Ga", 0.0011, 0.8347, 0.0563], ["Ga", 0.9991, 0.3336, 0.0563], ["N", 0.0, 0.5, 0.0699], ["N", 0.1667, 0.8333, 0.0699], ["N", 0.0, 0.0, 0.0699], ["N", 0.1667, 0.3333, 0.0699], ["N", 0.3333, 0.6667, 0.0699], ["N", 0.3333, 0.1667, 0.0699], ["N", 0.5, 0.5, 0.0699], ["N", 0.6667, 0.8333, 0.0699], ["N", 0.5, 0.0, 0.0699], ["N", 0.6667, 0.3333, 0.0699], ["N", 0.8333, 0.6667, 0.0699], ["N", 0.8333, 0.1667, 0.0699], ["Ga", 0.0, 0.5, 0.1121], ["Ga", 0.1667, 0.8333, 0.1121], ["Ga", 0.0, 0.0, 0.1121], ["Ga", 0.1667, 0.3333, 0.1121], ["Ga", 0.3333, 0.6667, 0.1121], ["Ga", 0.3333, 0.1667, 0.1121], ["Ga", 0.5, 0.5, 0.1121], ["Ga", 0.6667, 0.8333, 0.1121], ["Ga", 0.5, 0.0, 0.1121], ["Ga", 0.6667, 0.3333, 0.1121], ["Ga", 0.8333, 0.6667, 0.1121], ["Ga", 0.8333, 0.1667, 0.1121], ["N", 0.1667, 0.6667, 0.1259], ["N", 0.3333, 1.0, 0.1259], ["N", 0.1667, 0.1667, 0.1259], ["N", 0.3333, 0.5, 0.1259], ["N", 0.5, 0.8333, 0.1259], ["N", 0.5, 0.3333, 0.1259], ["N", 0.6667, 0.6667, 0.1259], ["N", 0.8333, 1.0, 0.1259], ["N", 0.6667, 0.1667, 0.1259], ["N", 0.8333, 0.5, 0.1259], ["N", 0.0, 0.8333, 0.1259], ["N", 1.0, 0.3333, 0.1259], ["Ga", 0.1667, 0.6667, 0.1682], ["Ga", 0.3333, 1.0, 0.1682], ["Ga", 0.1667, 0.1667, 0.1682], ["Ga", 0.3333, 0.5, 0.1682], ["Ga", 0.5, 0.8333, 0.1682], ["Ga", 0.5, 0.3333, 0.1682], ["Ga", 0.6667, 0.6667, 0.1682], ["Ga", 0.8333, 1.0, 0.1682], ["Ga", 0.6667, 0.1667, 0.1682], ["Ga", 0.8333, 0.5, 0.1682], ["Ga", 0.0, 0.8333, 0.1682], ["Ga", 1.0, 0.3333, 0.1682], ["N", 0.0, 0.5, 0.182], ["N", 0.1667, 0.8333, 0.182], ["N", 0.0, 0.0, 0.182], ["N", 0.1667, 0.3333, 0.182], ["N", 0.3333, 0.6667, 0.182], ["N", 0.3333, 0.1667, 0.182], ["N", 0.5, 0.5, 0.182], ["N", 0.6667, 0.8333, 0.182], ["N", 0.5, 0.0, 0.182], ["N", 0.6667, 0.3333, 0.182], ["N", 0.8333, 0.6667, 0.182], ["N", 0.8333, 0.1667, 0.182], ["Ga", 0.0, 0.5, 0.2242], ["Ga", 0.1667, 0.8333, 0.2242], ["Ga", 0.0, 0.0, 0.2242], ["Ga", 0.1667, 0.3333, 0.2242], ["Ga", 0.3333, 0.6667, 0.2242], ["Ga", 0.3333, 0.1667, 0.2242], ["Ga", 0.5, 0.5, 0.2242], ["Ga", 0.6667, 0.8333, 0.2242], ["Ga", 0.5, 0.0, 0.2242], ["Ga", 0.6667, 0.3333, 0.2242], ["Ga", 0.8333, 0.6667, 0.2242], ["Ga", 0.8333, 0.1667, 0.2242], ["N", 0.1667, 0.6667, 0.238], ["N", 0.3333, 1.0, 0.238], ["N", 0.1667, 0.1667, 0.238], ["N", 0.3333, 0.5, 0.238], ["N", 0.5, 0.8333, 0.238], ["N", 0.5, 0.3333, 0.238], ["N", 0.6667, 0.6667, 0.238], ["N", 0.8333, 1.0, 0.238], ["N", 0.6667, 0.1667, 0.238], ["N", 0.8333, 0.5, 0.238], ["N", 0.0, 0.8333, 0.238], ["N", 1.0, 0.3333, 0.238], ["H", 0.3333, 1.0, 0.2601], ["H", 0.1667, 0.1667, 0.2601], ["H", 0.3333, 0.5, 0.2601], ["H", 0.5, 0.8333, 0.2601], ["H", 0.6667, 0.6667, 0.2601], ["H", 0.6667, 0.1667, 0.2601], ["H", 0.8333, 0.5, 0.2601], ["H", 0.0, 0.8333, 0.2601], ["H", 1.0, 0.3333, 0.2601], ["N", 0.473, 0.4851, 0.7864], ["Y", 0.1956, 0.6192, 0.8607], ["Si", 0.085, 0.8019, 0.884], ["Si", 0.3978, 0.1535, 0.8242], ["O", 0.0083, 0.0491, 0.9591], ["O", 0.3656, 0.7394, 0.7074], ["O", 0.5231, 0.1954, 0.8484], ["O", 0.8338, 0.9209, 0.7666], ["Y", 0.9714, 0.3395, 0.8195], ["Si", 0.8943, 0.4786, 0.886], ["O", 0.5894, 0.4423, 0.6955], ["O", 0.2277, 0.1469, 0.7017], ["O", 0.1146, 0.7829, 0.8507], ["O", 0.7128, 0.9873, 0.7031], ["O", 0.7544, 0.342, 0.8118], ["Y", 0.1893, 0.7726, 0.8038], ["N", 0.3535, 0.6424, 0.9595], ["O", 0.4935, 0.2406, 0.7959], ["Y", 0.5392, 0.9631, 0.8345], ["O", 0.9235, 0.3398, 0.7696], ["Si", 0.503, 0.8017, 0.9481], ["N", 0.534, 0.3281, 0.9115], ["Si", 0.6085, 0.8776, 0.889], ["O", 0.838, 0.3575, 0.914], ["O", 0.6521, 0.8226, 0.9608], ["O", 0.8033, 0.1168, 0.6441], ["Y", 0.3624, 0.3494, 0.6795], ["O", 0.5271, 0.3217, 0.7469], ["O", 0.2016, 0.5276, 0.9125], ["O", 0.3441, 0.7001, 0.6464], ["O", 0.7773, 0.4238, 0.7252], ["O", 0.7512, 0.1912, 0.8513], ["O", 0.0881, 0.5598, 0.8183], ["Y", 0.8834, 0.1568, 0.6846], ["O", 0.1815, 0.8203, 0.722], ["Y", 0.466, 0.6011, 0.8303], ["O", 0.1842, 0.3473, 0.6501], ["Y", 0.9466, 0.6389, 0.741], ["Si", 0.6199, 0.6645, 0.6555], ["O", 0.3538, 0.4132, 0.9246], ["Si", 0.4475, 0.348, 0.9392], ["O", 0.1317, 0.3089, 0.797], ["Y", 0.8118, 0.5062, 0.6734], ["O", 0.6476, 0.8107, 0.6403], ["O", 0.0605, 0.9944, 0.7427], ["O", 0.1654, 0.8532, 0.9615], ["Si", 0.2299, 0.7083, 0.7279], ["N", 0.7116, 0.6052, 0.7485], ["Si", 0.5864, 0.6287, 0.7674], ["O", 0.6508, 0.3053, 0.646], ["N", 0.0485, 0.0251, 0.804], ["O", 0.5098, 0.7683, 0.9142], ["Si", 0.2738, 0.4922, 0.9384], ["O", 0.0954, 0.5563, 0.7169], ["O", 0.2659, 0.478, 0.8508], ["Si", 0.0298, 0.1977, 0.9467], ["Si", 0.4405, 0.3276, 0.7755], ["Si", 0.6132, 0.4627, 0.8857], ["N", 0.4806, 0.9415, 0.955], ["Si", 0.0845, 0.1087, 0.7178], ["O", 0.7075, 0.3126, 0.9621], ["Y", 0.7632, 0.524, 0.9408], ["O", 0.9812, 0.4227, 0.8678], ["O", 0.5498, 0.991, 0.887], ["N", 0.5763, 0.6943, 0.6881], ["O", 0.7625, 0.6518, 0.6465], ["O", 0.8433, 0.7151, 0.9622], ["Si", 0.4475, 0.6358, 0.7142], ["Si", 0.1796, 0.1923, 0.8028], ["Si", 0.5137, 0.1566, 0.6578], ["N", 0.7408, 0.4354, 0.8683], ["O", 0.9086, 0.7149, 0.701], ["Y", 0.535, 0.8962, 0.6734], ["O", 0.7741, 0.973, 0.8229], ["Y", 0.8492, 0.8507, 0.9249], ["O", 0.4933, 0.5155, 0.6429], ["O", 0.5628, 0.7919, 0.859], ["O", 0.4973, 0.0206, 0.6395], ["Y", 0.1606, 0.6934, 0.9371], ["O", 0.1656, 0.3505, 0.9612], ["N", 0.9814, 0.4888, 0.6521], ["O", 0.3803, 0.1792, 0.6477], ["O", 0.0432, 0.2261, 0.7245], ["O", 0.3563, 0.9933, 0.8174], ["N", 0.8817, 0.2021, 0.9566], ["Y", 0.1418, 0.4145, 0.7528], ["O", 0.6322, 0.7471, 0.7956], ["Y", 0.7604, 0.8203, 0.7178], ["N", 0.9783, 0.5047, 0.9598], ["Y", 0.1122, 0.903, 0.6867], ["O", 0.1396, 0.8625, 0.645], ["Si", 0.6934, 0.2985, 0.8444], ["O", 0.9986, 0.7881, 0.7772], ["N", 0.3094, 0.4736, 0.7111], ["Y", 0.2515, 0.3125, 0.8734], ["Y", 0.8767, 0.1879, 0.8885], ["O", 0.0228, 0.1921, 0.8559], ["N", 0.539, 0.7113, 0.7439], ["O", 0.3599, 0.7534, 0.8271], ["O", 0.503, 0.4699, 0.864], ["Si", 0.8621, 0.3418, 0.9494], ["Si", 0.645, 0.4553, 0.7283], ["O", 0.6468, 0.0147, 0.7833], ["Y", 0.7055, 0.2449, 0.7687], ["N", 0.9929, 0.6384, 0.9005], ["Si", 0.7208, 0.9206, 0.7905], ["O", 0.5247, 0.1065, 0.6892], ["O", 0.9666, 0.0059, 0.6933], ["O", 0.2252, 0.675, 0.762], ["O", 0.2733, 0.2196, 0.7723], ["N", 0.7826, 0.9566, 0.8937], ["O", 0.0056, 0.8915, 0.8884], ["O", 0.5492, 0.4718, 0.9623], ["N", 0.2835, 0.2075, 0.8324], ["O", 0.7079, 0.6105, 0.9044], ["Si", 0.9905, 0.9312, 0.7744], ["O", 0.2376, 0.8718, 0.9016], ["Y", 0.9401, 0.9753, 0.8485], ["Y", 0.4371, 0.0517, 0.9191], ["Y", 0.1851, 0.5335, 0.6721], ["O", 0.0662, 0.2151, 0.9132], ["O", 0.3632, 0.1991, 0.9569]]}, "definitions": "The barrier for holes is the channel's valence edge less the insulator's, and that for electrons is the insulator's conduction edge less the channel's. By our own rule, the glass's valence edge passes over one filled level for every 20 anions, which in oxides usually puts it 0.2 to 0.7 eV under the highest, and with nitrogen can put it further. Its conduction edge passes over up to as many empty levels that are spread over fewer than ten atoms.", "run_times": ["r²SCAN and HSE06 on the channel's crystal (4 atoms): 11 s on 16 vCPUs (Intel Xeon).", "melt, quench and vibrations of the glass with PET-MAD, 6 runs (109 atoms): 2,587 to 2,685 s each on 4 vCPUs (AMD EPYC).", "r²SCAN relaxation of the glass in the DFT code, 6 runs (109 atoms): 189 to 656 s each on 16 vCPUs (AMD EPYC, Intel Xeon).", "levels of the glass in the DFT code, once with HSE06 and twice with dielectric-dependent PBE0, 6 runs (109 atoms): 185 to 458 s each on 16 vCPUs (AMD EPYC, Intel Xeon).", "melt and quench of the insulator on the channel with PET-MAD, 10 runs (290 atoms): 515 to 1,309 s each on 16 vCPUs (AMD EPYC, Intel Xeon).", "r²SCAN relaxation of the stack in the DFT code, 10 runs (380 atoms): 446 to 1,034 s each on 16 vCPUs (Intel Xeon)."]}